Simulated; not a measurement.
{"formula": "Ba5LaIn6", "space_group": "Immm", "property": "Bader charges", "method": {"name": "r²SCAN, with Bader's analysis of the density", "program": "our DFT code", "known_error": "In our tests on over 100 crystals, our DFT code's and VASP's mean charges of an element differed by 0.01 e in the median, and by about 0.3 e at most, in perchlorates, where our DFT code's match a calculation with all the electrons."}, "notes": ["Sites are numbered by element in the order of the structure's list, and are given only where an element's atoms differ by 0.05 e or more.", "A Bader charge is not an oxidation state: in a salt it's usually smaller, and in an alloy it also counts how the atoms share the space.", "Our own script averages the atoms' charges, and gives any maximum of the density on a bond between two like atoms of a non-metal or metalloid to those atoms.", "Electrons between the atoms, as in an electride, count as an atom's unless the density has a maximum there."], "structure": {"cell": {"a": 6.038, "b": 8.145, "c": 18.151}, "sites": [["Ba", "2a", 0, 0, 0], ["Ba", "4i", 0, 0, 0.3119], ["Ba", "4j", 0.5, 0, 0.1555], ["La", "2d", 0.5, 0, 0.5], ["In", "4h", 0, 0.2004, 0.5], ["In", "8l", 0, 0.2891, 0.1565]], "relaxed_in": "r²SCAN", "starting_structure": "a calculated one from the Alexandria database"}, "values": {"mean_charges_e": {"Ba": 1.12, "La": 1.23, "In": -1.14}, "charges_of_unlike_sites_e": {"In1": -1.03, "In2": -1.19}, "mean_basin_volumes_Å3": {"Ba": 31.4, "La": 27.1, "In": 43.7}}, "ground_state": {"method": "r²SCAN", "program": "our DFT code", "energy_above_hull_meV_per_atom": 43, "magnetic_order": "none"}, "run_times": {"this_property": ["Our DFT code, r²SCAN single point with Bader charges (12 atoms, 192 k-points): 16 s on 16 vCPUs (AMD EPYC)."]}}